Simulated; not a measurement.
{"formula": "TlGdS2", "space_group": "P6_3/mmc", "property": "band gap", "method": {"name": "HSE06, without phonons or spin–orbit coupling, but for the values that name the coupling", "program": "dft", "known_error": "In our tests on 56 compounds of Tl, Pb or Bi, HSE06 without spin–orbit coupling missed the measured gap by 0.5 eV on average, and was usually too wide."}, "notes": ["Whether the gap is direct is judged in the zone of the magnetic cell, which is twice as large as the crystal's primitive cell and folds its bands.", "That is with the moments along c, and is only an estimate, since a magnet's band edges may be other states in the two methods.", "The remaining notes are on the crystal's structure and ground state.", "r²SCAN+rVV10 can choose the wrong magnetic order, or give one to a crystal that really has none."], "structure": {"cell": {"a": 4.03, "c": 14.935}, "sites": [["Tl", "2c", "1/3", "2/3", 0.25], ["Gd", "2a", 0, 0, 0], ["S", "4f", "1/3", "2/3", 0.6009]], "relaxed_in": "r²SCAN+rVV10", "starting_structure": "a calculated one from the Alexandria database"}, "values": {"band_gap_eV": 2.13, "gap_type": "indirect", "least_direct_gap_eV": 2.27, "band_gap_with_spin_orbit_eV": 1.93}, "ground_state": {"method": "r²SCAN+rVV10", "program": "dft", "energy_above_hull_meV_per_atom": 0, "band_gap_eV": 1.72, "band_gap_with_spin_orbit_eV": 1.53, "magnetic_order": "antiferromagnetic"}, "notes_on_the_results": {"notes": ["The gap with spin–orbit coupling is HSE06's, less the 0.20 eV that the coupling takes from the gap in r²SCAN+rVV10 on this structure."]}, "run_times": {"this_property": ["HSE06 single point with band energies (16 atoms, 20 k-points, bands at 8 k-points, spin-polarised): 87 s on 16 vCPUs (Intel Xeon).", "PBEsol+U single point (16 atoms, 8 k-points, spin-polarised): 9 s on 4 vCPUs (Intel Xeon).", "HSE06 single point (16 atoms, 20 k-points, spin-polarised): 27 s on 16 vCPUs (Intel Xeon).", "Together these used 31 vCPU-minutes."]}}